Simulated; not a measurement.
{"formula": "UOs2", "space_group": "P6_3/mmc", "property": "Mössbauer parameters", "of": {"nucleus": "189Os"}, "method": {"name": "r²SCAN", "program": "dft", "known_error": "These runs use the DFT code's usual PAW data, as the ground state did."}, "notes": ["The parameters are for atoms at rest. Velocities are for the γ ray of 36.2 keV. The coupling is eQVzz, for the ground level's tabulated quadrupole moment Q of +860 mb (Stone, IAEA, INDC(NDS)-0833, 2021). A site's number counts its element's sites in the structure's order.", "The hyperfine field rests on the calculated magnetic order, leaves out its orbital and dipolar parts, which can be as large, and isn't given as a value. It has hardly been tested at this nucleus, and may be several times off.", "The isomer shift is against a source of ¹⁸⁹Ir, from the density at the nucleus by a straight line that is fitted to the measured shifts of 5 sites. So few sites, none of them in an alloy, make the known error itself unsure, and three of them are complex ions, which we calculated in salts of our own choice. We haven't compared this nucleus's calculated couplings with measured ones.", "Spin–orbit coupling is left out, which can move the gradients at and beside U and Os. In our tests it moved some heavy elements' by next to nothing, and Bi's in Bi₂Se₃ by over half.", "The gradients are those of the magnetic state, whose order, uneven filling of the orbitals or slight distortion can give a site a gradient or an asymmetry that the structure's symmetry forbids.", "The remaining notes are on the crystal's structure and ground state.", "A partly filled 5f shell has several states in r²SCAN, and a calculation can end in one that is up to 0.1 eV per atom above the lowest, with another gap and another ranking of the magnetic orders. In our tests, r²SCAN's volumes for metals with moments on uranium ran from 4% too small to 7% too large.", "DFT can miss strong correlation in the 5f bands of uranium, so the real states at the Fermi level may be quite different.", "r²SCAN can give a metal moments that are too large, or that the real one lacks, and can choose the wrong order."], "caution": "The crystal's structure or ground state is in some doubt; see the notes after the results.", "structure": {"cell": {"a": 5.333, "c": 8.622}, "sites": [["U", "4f", "1/3", "2/3", 0.0694], ["Os", "2a", 0, 0, 0], ["Os", "6h", 0.83, 0.66, 0.25]], "relaxed_in": "r²SCAN", "starting_structure": "a calculated one from the Materials Project"}, "values": {"sites": {"Os1": {"isomer_shift_mm_per_s": -1.41, "quadrupole_coupling_mm_per_s": -16.43, "Vzz_1e21_V_per_m2": -23.1, "asymmetry": 0, "Vzz_axis": "along c", "contact_hyperfine_field_T": null}, "Os2": {"isomer_shift_mm_per_s": -1.52, "quadrupole_coupling_mm_per_s": -14.17, "Vzz_1e21_V_per_m2": -19.9, "asymmetry": 0.13, "Vzz_axis": "at right angles to c", "contact_hyperfine_field_T": null}}, "mean_isomer_shift_mm_per_s": -1.49}, "ground_state": {"method": "r²SCAN", "program": "dft", "energy_above_hull_meV_per_atom": 27, "magnetic_order": "ferromagnetic"}, "notes_on_the_results": {"notes": ["At Os1 the calculation gives a contact hyperfine field of −25.0 T, counted as positive along the crystal's net spin moment.", "At Os2 the calculation gives a contact hyperfine field of −24.5 T, counted as positive along the crystal's net spin moment.", "By Löwdin's projections in the DFT code, Os1's d orbitals hold 6.84 electrons, and dxy + dx²−y² − (dxz + dyz)/2 − dz² is +0.14, with z along the axis of Vzz; Os2's d orbitals hold 6.85 electrons, and dxy + dx²−y² − (dxz + dyz)/2 − dz² is +0.16, with z along the axis of Vzz. These counts move charge from anions to cations, so they compare only between sites with like neighbours, and to about 0.03 electron. A positive imbalance makes Vzz more positive, but uneven p orbitals, which aren't counted, often outweigh it.", "The remaining notes are on the crystal's structure and ground state.", "The ground state's moments on uranium are the spins alone, without the orbital moments that spin–orbit coupling brings. The real moments on uranium, and their order, may be quite different, and in many such metals they vanish."]}, "run_times": {"this_property": ["r²SCAN single point with electric field gradients (12 atoms, 1,152 k-points, spin-polarised): 5.6 min on 4 vCPUs (Intel Xeon).", "r²SCAN single point with electric field gradients on a coarser k-mesh as a check (12 atoms, 600 k-points, spin-polarised): 80 s on 4 vCPUs (Intel Xeon).", "r²SCAN single point (12 atoms, 600 k-points, spin-polarised): 36 s on 16 vCPUs (AMD EPYC).", "Together these used 37 vCPU-minutes."]}}